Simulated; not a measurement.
{"formula": "Pt3Sn4", "space_group": "C2/m", "property": "relaxed structure and formation energy", "method": {"name": "r²SCAN", "program": "our DFT code", "known_error": "On alloys and other crystals with few anions or none in our tests, it missed measured formation enthalpies by 0.05 eV per atom and volumes by 1.5% on average. Its competing phases and elements may have used any of our builds. Put on one zero, their energies agreed within 0.13 meV per atom in nine of ten, but about one magnetic run in fifty ended in another state."}, "notes": ["A learned potential took the relaxation's first steps, and DFT finished it. No distortion of lower symmetry was looked for, except any that an order of spins or orbitals brings, so the crystal may be unstable against one.", "The values with spin–orbit coupling rest on a further run, with no atom moved. All the others leave it out. In our tests on six compounds, our DFT code and VASP differed by 0.01 eV per atom on average in the coupling's effect on the formation energy.", "The hull is built from a list of measured and predicted phases of these elements, in the same method. Most of those were relaxed by a learned potential and then loosely by DFT, which in a few left the potential's cell as it was.", "In our tests the cohesive energies of 22 transition metals missed by 0.4 eV per atom on average, and a compound carries its elements' errors in proportion.", "The states at the Fermi level are averaged over about 0.1 eV.", "A label such as Pt1 counts that element's sites, in the structure's order.", "The formation energy is relative to fcc Pt and grey Sn.", "r²SCAN puts grey tin, the reference for Sn, about 0.1 eV per atom too far below white tin, the metal (against the real difference in Mehl et al., arXiv:2010.07168). So a metal's formation energy can be about 0.1 eV too high for each Sn atom, as our fit to measured intermetallics also finds, with a wide scatter. That changes its energy above the hull only where elemental Sn is a competing phase."], "caution": "Some of these results are doubtful; see the notes after them.", "values": {"formation_energy_eV_per_atom": -0.47, "energy_above_hull_meV_per_atom": 69, "cohesive_energy_eV_per_atom": 4.77, "band_gap_eV": 0.0, "states_at_fermi_level_per_eV_per_atom": 0.3, "unenhanced_sommerfeld_coefficient_mJ_per_K2_per_mol_of_atoms": 0.71, "density_g_per_cm3": 12.02, "volume_Å3_per_atom": 20.92, "magnetic_order": "none", "formation_energy_with_spin_orbit_eV_per_atom": -0.438, "band_gap_with_spin_orbit_eV": 0.0, "states_at_fermi_level_with_spin_orbit_per_eV_per_atom": 0.31, "dimensions_of_bonding": 3, "is_polar": false, "nearest_neighbours_Å": {"Pt–Sn": 2.64}, "neighbours": {"Pt1": "6 Sn (2 at 2.64 and 4 at 2.78 Å) and 2 Pt at 3.00 Å", "Pt2": "7 Sn at 2.68 to 3.11 Å and 3 Pt (2 at 2.89 and 1 at 3.00 Å)", "Sn1": "5 Pt (4 at 2.64 to 2.73 and 1 at 3.11 Å) and 4 Sn (2 at 3.23 and 2 at 3.48 Å)", "Sn2": "5 Pt (2 at 2.78, 1 at 2.81 and 2 at 2.92 Å) and 3 Sn (1 at 3.01 and 2 at 3.48 Å)"}, "lowest_mixture_of_other_formulas": [{"formula": "Pt2Sn3", "space_group": "P6_3/mmc", "share_of_atoms": 0.714, "formation_energy_eV_per_atom": -0.511, "structure_is_from": "the Materials Project"}, {"formula": "PtSn", "space_group": "P6_3/mmc", "share_of_atoms": 0.286, "formation_energy_eV_per_atom": -0.607, "structure_is_from": "the Materials Project"}], "energy_above_that_mixture_meV_per_atom": 69}, "structure": {"cell": {"a": 12.731, "b": 4.206, "c": 5.666, "beta": 105.18}, "sites": [["Pt", "2a", 0, 0, 0], ["Pt", "4i", 0.2293, 0, 0.3191], ["Sn", "4i", 0.1716, 0, 0.82], ["Sn", "4i", 0.4297, 0, 0.6759]], "relaxed_in": "r²SCAN", "before_relaxation": {"source": "a calculated one from the Alexandria database", "space_group": "C2/m", "cell": {"a": 12.84, "b": 4.227, "c": 5.746, "beta": 105.59}, "sites": [["Pt", "2a", 0, 0, 0], ["Pt", "4i", 0.2295, 0, 0.3182], ["Sn", "4i", 0.1705, 0, 0.8184], ["Sn", "4i", 0.4296, 0, 0.6765]]}}, "repeats": [{"of": "relaxation and ground state", "report": ["VASP relaxed Pt₃Sn₄ again in r²SCAN, from our DFT code's structure but with its own starting spins, with VASP's own PAW files and energies of the elements. Our DFT code's values are in brackets.", "It has space group C2/m, with a = 12.697 Å (12.731 Å), b = 4.234 Å (4.206 Å), c = 5.643 Å (5.666 Å), β = 105.14° (105.18°), and no atom shifted by more than 0.016 Å within the cell.", "Formation energy: −0.473 eV per atom (−0.470).", "Volume: 20.92 Å³ per atom (20.92).", "Gap: 0.00 eV (0.00)."], "run_times": {"this_calculation": ["The learned potential PET-OMat, finite-difference Hessian to precondition DFT's relaxation, 2 runs (7 atoms): 10 to 11 s each on 4 vCPUs (AMD EPYC)."]}}], "notes_on_the_results": {"notes": ["Another structure of this formula, one from Alexandria in space group R-3m, lies 54 meV per atom below the crystal. That structure has a formation energy of −0.525 eV per atom and 21.3 Å³ per atom, and is listed with 7 atoms in its primitive cell. On its own mesh of k-points, that structure's gap is zero in r²SCAN.", "The relaxed crystal is itself among the listed phases, one built by analogy with a form of Ni₃Sn₄.", "No lower state came from starting with parallel spins.", "Its electrons could fill whole bands, but these overlap the next by at least 1.84 eV."]}, "run_times": {"relaxation_and_ground_state": ["The learned potential PET-MAD, first guess at the structure, which DFT may not use (7 atoms): 21 s on 4 vCPUs (Intel Xeon).", "Our DFT code, r²SCAN single point, 4 runs (7 atoms): from 8 s (243 k-points, light settings) to 31 s (243 k-points, spin-polarised, light settings) on 4 vCPUs, summing to 73 s.", "Our DFT code, r²SCAN single point (7 atoms, 675 k-points): 7 s on 16 vCPUs (AMD EPYC).", "Our DFT code, r²SCAN relaxation (7 atoms, 315 k-points, 6 steps): 12 s on 16 vCPUs (AMD EPYC).", "Our DFT code, r²SCAN single point with band energies (7 atoms, 315 k-points, bands at 433 k-points): 11 s on 16 vCPUs (AMD EPYC).", "Our DFT code, r²SCAN single point with density of states (7 atoms, 135 k-points, 1,080-point k-mesh for the density of states): 8 s on 16 vCPUs (AMD EPYC).", "Our DFT code, r²SCAN+SOC single point with density of states (7 atoms, 135 k-points, 1,080-point k-mesh for the density of states): 25 s on 16 vCPUs (AMD EPYC).", "Together these used 23 vCPU-minutes."]}}